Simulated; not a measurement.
{"material": "amorphous Si₈₃Mg₁₀Sr₇ oxide", "family": "silicate glasses and oxynitrides", "design": {"base": "Si", "second": "Mg", "second_percent": 10, "third": "Sr", "third_percent": 7, "fourth": null, "fourth_percent": 0, "nitrogen": 0}, "nominal_atomic_percent": {"Mg": 3.53, "O": 64.66, "Si": 29.33, "Sr": 2.47}, "method": "One cell of this glass, which learned potentials quenched from the melt and DFT then relaxed. One cell's values scatter about the glass's. Springs kept the hot anions from pairing. So fast a quench leaves more disorder than a real glass has, and the composition may really crystallise or unmix. VASP then calculated the cells in r²SCAN+rVV10 at one k-point, without spin. A cell counts as relaxed if no force is over 0.15 eV/Å. A learned potential proposes how the ions follow a strain or a field, and directions in which it slides are pinned. That can leave one cell's modulus a fifth too high. The moduli are Voigt's averages, an upper bound. Neighbours are counted within 1.32 times the cation's usual distance to its three nearest anions, and their means are over the cations. The mean bond length averages each kind of bond's median. The formation energy is from the elements' crystals and molecules, whose runs had their own cutoff and k-meshes, with no correction. The electrons' responses are plain r²SCAN's. The spectrum is of independent electrons on a finer mesh, with the empty bands raised by HSE06's shift. Tauc's line is fitted where α is 30,000 to 200,000 per cm, and no gap is given where it ends well below the cells' lowest transitions. The index is at 633 nm, from ε∞ in a finite field, with that spectrum's dispersion.", "check_against_measurements": {"summary": "Against measurements on dense films and bulk glasses of oxides and oxynitrides, this method's mean error, and its root-mean-square error in a change, were: density 1% low and 5% (45 cases); Young's modulus 18% low and 21% (29 cases); index 1% high and 3% (34 cases); dielectric constant κ 3% low and 37% (76 cases); Tauc gap 13% low and 23% (31 cases, and 1 with no value). Over amorphous materials of all sorts, they were 1% high and 2% for 50 bond lengths, and 1% high and 13% for 53 coordination numbers. No formation energy or thermal conductivity was compared.", "properties": {"density": {"bar": "met", "least_change_taken_as_resolved": "12%"}, "Young's modulus": {"bar": "missed, with an error in a change of 21% (23% among films), against a bar of 11% and 64% for predicting no change", "least_change_taken_as_resolved": "26%"}, "refractive index": {"bar": "missed, with an error in a change of 4.1% among films, against a bar of 3.5% and 19% for predicting no change", "least_change_taken_as_resolved": "7%"}, "dielectric constant κ": {"bar": "missed, with an error in a change of 37% (45% among films), against a bar of 15% and 90% for predicting no change", "least_change_taken_as_resolved": "57%"}, "Tauc gap": {"bar": "missed, with an error in a change of 23%, against a bar of 9% and 39% for predicting no change", "least_change_taken_as_resolved": "26%"}, "mean bond length": {"bar": "missed, with an error in a change of 2.7% among films, against a bar of 2% and 22% for predicting no change", "least_change_taken_as_resolved": "4%"}, "mean coordination number": {"bar": "missed, with an error in a change of 13% (15% among films), against a bar of 10% and 69% for predicting no change", "least_change_taken_as_resolved": "17%"}}}, "atoms_in_the_cell": {"Mg": 4, "O": 64, "Si": 29, "Sr": 2}, "density_g_per_cm3": 2.405, "youngs_modulus_gpa": 61.236, "mean_coordination": 4.2, "mean_bond_length_angstrom": 1.761, "formation_energy_ev_per_atom": -2.976, "bulk_modulus_gpa": 24.175, "shear_modulus_gpa": 28.407, "failures": [], "structure_from_the_learned_potential": {"cubic_cell_side_angstrom": 11.395, "positions_angstrom": {"Mg": [[7.461, 10.092, 2.827], [1.031, 9.414, 4.852], [3.587, 5.895, 5.437], [3.487, 9.069, 6.261]], "O": [[8.556, 11.156, 1.635], [9.215, 6.636, 6.823], [4.479, 10.433, 1.067], [9.393, 2.472, 7.889], [10.731, 1.568, 1.255], [6.25, 8.583, 1.964], [1.118, 6.914, 10.428], [9.132, 8.376, 2.697], [5.641, 10.468, 3.475], [10.116, 0.646, 5.789], [2.722, 10.442, 4.942], [4.244, 0.213, 6.679], [1.731, 2.246, 11.371], [5.67, 2.311, 5.923], [1.924, 8.004, 5.791], [10.242, 4.795, 8.426], [9.27, 1.516, 3.384], [0.082, 6.23, 5.526], [3.639, 0.521, 10.507], [0.606, 11.384, 10.982], [5.585, 1.837, 8.449], [2.311, 5.664, 6.866], [6.836, 0.101, 6.865], [6.73, 7.139, 4.166], [8.236, 2.234, 0.843], [3.733, 8.552, 2.721], [3.281, 3.075, 6.793], [0.526, 3.171, 7.191], [4.583, 7.618, 5.541], [10.063, 6.0, 1.569], [11.319, 9.16, 9.858], [9.822, 4.236, 5.917], [6.481, 6.324, 6.739], [7.833, 5.745, 8.939], [4.47, 4.353, 4.757], [0.333, 8.343, 3.265], [6.177, 0.631, 11.238], [5.277, 9.799, 10.051], [10.537, 0.194, 8.385], [1.852, 9.13, 0.231], [10.735, 2.165, 10.141], [0.419, 7.312, 7.901], [3.74, 8.837, 8.122], [5.772, 7.327, 9.09], [9.916, 7.023, 9.566], [6.749, 3.097, 10.388], [0.118, 9.896, 6.446], [3.508, 1.722, 4.595], [2.478, 6.728, 1.235], [6.82, 8.923, 6.083], [8.178, 10.736, 4.64], [7.607, 6.302, 1.959], [2.118, 1.943, 8.851], [5.546, 4.632, 8.629], [8.399, 1.031, 9.865], [4.977, 6.306, 2.189], [2.792, 6.21, 3.689], [1.739, 1.021, 6.397], [8.96, 10.039, 7.055], [3.745, 7.684, 10.555], [10.798, 9.566, 1.051], [4.074, 3.085, 10.219], [10.546, 10.571, 3.567], [9.355, 6.105, 4.095]], "Si": [[1.925, 2.352, 7.296], [3.505, 6.953, 2.512], [2.327, 7.617, 11.271], [9.757, 1.415, 9.06], [4.24, 2.966, 5.416], [9.922, 5.83, 5.589], [6.314, 6.033, 8.319], [0.444, 9.823, 11.241], [7.363, 1.653, 10.94], [6.312, 7.075, 2.602], [5.579, 1.101, 6.975], [2.907, 1.938, 10.245], [3.034, 0.478, 5.546], [4.588, 8.458, 9.368], [7.644, 10.291, 6.183], [0.271, 1.518, 11.32], [9.561, 0.24, 4.349], [10.395, 10.839, 6.94], [9.08, 6.713, 2.597], [4.91, 9.615, 2.383], [10.394, 3.598, 7.307], [10.586, 9.227, 2.609], [0.058, 7.618, 9.412], [4.89, 11.026, 11.027], [9.202, 1.2, 1.764], [9.316, 6.12, 8.359], [1.278, 6.81, 6.603], [5.439, 3.181, 9.341], [6.147, 7.513, 5.655]], "Sr": [[8.582, 4.883, 11.342], [0.641, 5.945, 3.034]]}}, "structure_relaxed_by_dft": {"cubic_cell_side_angstrom": 11.339, "positions_angstrom": {"Mg": [[7.454, 10.007, 2.82], [1.021, 9.321, 4.813], [3.571, 5.871, 5.432], [3.43, 9.008, 6.253]], "O": [[8.543, 11.101, 1.652], [9.159, 6.634, 6.767], [4.423, 10.423, 1.102], [9.295, 2.45, 7.855], [10.698, 1.611, 1.289], [6.2, 8.556, 1.92], [1.108, 6.874, 10.373], [9.064, 8.379, 2.67], [5.643, 10.408, 3.497], [10.106, 0.64, 5.79], [2.702, 10.366, 4.894], [4.235, 0.197, 6.633], [1.712, 2.296, 11.327], [5.665, 2.29, 5.881], [1.908, 7.918, 5.759], [10.169, 4.769, 8.366], [9.249, 1.525, 3.403], [0.085, 6.112, 5.511], [3.587, 0.536, 10.462], [0.593, 0.026, 10.921], [5.542, 1.82, 8.41], [2.324, 5.609, 6.883], [6.828, 0.086, 6.85], [6.697, 7.121, 4.111], [8.196, 2.23, 0.86], [3.702, 8.522, 2.73], [3.264, 3.054, 6.733], [0.484, 3.145, 7.098], [4.562, 7.594, 5.521], [10.047, 6.022, 1.523], [11.259, 9.129, 9.786], [9.681, 4.2, 5.868], [6.457, 6.252, 6.658], [7.781, 5.728, 8.883], [4.463, 4.341, 4.719], [0.306, 8.232, 3.255], [6.124, 0.638, 11.206], [5.225, 9.751, 10.029], [10.526, 0.216, 8.374], [1.876, 9.111, 0.181], [10.647, 2.207, 10.114], [0.378, 7.244, 7.852], [3.646, 8.813, 8.118], [5.733, 7.322, 8.975], [9.852, 6.98, 9.542], [6.733, 3.087, 10.326], [0.176, 9.833, 6.443], [3.514, 1.694, 4.546], [2.43, 6.712, 1.25], [6.829, 8.851, 6.074], [8.178, 10.66, 4.634], [7.578, 6.291, 1.9], [2.084, 1.966, 8.801], [5.5, 4.61, 8.559], [8.355, 0.99, 9.843], [4.926, 6.275, 2.167], [2.749, 6.187, 3.701], [1.732, 1.012, 6.344], [8.958, 9.979, 7.06], [3.753, 7.597, 10.521], [10.78, 9.526, 1.044], [4.053, 3.097, 10.177], [10.547, 10.516, 3.564], [9.31, 6.097, 4.045]], "Si": [[1.898, 2.351, 7.241], [3.46, 6.928, 2.521], [2.318, 7.575, 11.214], [9.697, 1.412, 9.033], [4.24, 2.947, 5.368], [9.846, 5.793, 5.543], [6.273, 6.004, 8.245], [0.456, 9.797, 11.16], [7.321, 1.644, 10.907], [6.275, 7.042, 2.547], [5.569, 1.084, 6.941], [2.878, 1.964, 10.196], [3.026, 0.456, 5.502], [4.543, 8.417, 9.329], [7.648, 10.22, 6.175], [0.262, 1.551, 11.276], [9.55, 0.236, 4.349], [10.397, 10.779, 6.94], [9.043, 6.714, 2.549], [4.878, 9.587, 2.397], [10.293, 3.57, 7.247], [10.55, 9.176, 2.593], [0.046, 7.579, 9.363], [4.834, 10.986, 10.994], [9.166, 1.211, 1.783], [9.26, 6.11, 8.302], [1.265, 6.727, 6.58], [5.416, 3.173, 9.296], [6.127, 7.471, 5.608]], "Sr": [[8.641, 4.845, 11.235], [0.633, 5.771, 3.009]]}}, "run_times": ["melt and quench on the learned potential PET-MAD-S 1.6 (with VASP's single points, to correct its pressure), 6 runs (99 atoms): 6,305 to 6,768 s each on 4 vCPUs (AMD EPYC).", "r²SCAN+rVV10 relaxation in VASP, 6 runs (99 atoms): 250 to 1,508 s each on 16 vCPUs (AMD EPYC, Intel Xeon).", "r²SCAN response to a field in VASP, 4 runs (99 atoms): 1,379 to 2,294 s each on 16 vCPUs (AMD EPYC).", "r²SCAN response to a field in VASP (again, by damped steps, as the Born charges had missed their sum rule), 2 runs (99 atoms): 2,417 to 2,429 s each on 16 vCPUs (AMD EPYC).", "r²SCAN+rVV10 force constants in VASP, 4 runs (99 atoms): 551 to 899 s each on 16 vCPUs (AMD EPYC).", "r²SCAN+rVV10 elastic constants in VASP, 6 runs (99 atoms): 697 to 1,144 s each on 16 vCPUs (AMD EPYC, Intel Xeon).", "HSE06 levels in VASP, 4 runs (99 atoms): 133 to 307 s each on 16 vCPUs (AMD EPYC).", "r²SCAN optical spectrum in VASP, 4 runs (99 atoms): 466 to 853 s each on 16 vCPUs (AMD EPYC)."]}